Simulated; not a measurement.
{"formula": "Na2Zn3(SeO3)4", "space_group": "C2/c", "property": "relaxed structure and ground state", "method": {"name": "B3LYP", "program": "dft", "in_general": "The crystal is relaxed with density functional theory in a plane-wave PAW code, using B3LYP, a hybrid functional that was fitted to molecules, with a fifth of exact exchange, with spin. DFT starts from a learned potential's guess (PET-MAD or PET-OMat) where that lies near the starting structure, and from the starting structure too where the guess goes far. A few collinear magnetic orders are tried wherever a moment survives, and the relaxation keeps the starting symmetry unless such an order lowers it. All this is at 0 K, for perfectly ordered crystals, without zero-point energy, spin–orbit coupling, a Hubbard U or long-range dispersion forces. Here r²SCAN relaxes each crystal first and searches its magnetic orders. B3LYP then relaxes it again on a coarser k-mesh, and its energy is corrected to the usual mesh by the change that r²SCAN shows between the two. In HSE06, where we tested it, that leaves an error of about 2 meV per atom in an insulator, and up to 20 in a metal. Where both functionals give a crystal no moments and a gap of over 0.15 eV, and r²SCAN shows that the coarser mesh displaces its structure, that is corrected in the same way."}, "values": {"volume_Å3_per_atom": 15.37, "density_g_per_cm3": 3.86, "formation_energy_eV_per_atom": -1.278, "band_gap_eV": 5.52, "least_direct_gap_eV": 5.54, "magnetic_order": "none"}, "structure": {"cell": {"a": 12.736, "b": 6.787, "c": 14.937, "beta": 89.83}, "sites": [["Na", "8f", 0.1299, 0.1335, 0.4695], ["Zn", "4e", 0, 0.2492, 0.25], ["Zn", "8f", 0.0126, 0.3043, 0.8708], ["Se", "8f", 0.1359, 0.3333, 0.0689], ["Se", "8f", 0.1757, 0.0912, 0.7329], ["O", "8f", 0.0352, 0.417, 0.1418], ["O", "8f", 0.061, 0.2165, 0.9902], ["O", "8f", 0.0965, 0.0968, 0.6407], ["O", "8f", 0.1327, 0.2912, 0.7904], ["O", "8f", 0.1231, 0.1019, 0.2929], ["O", "8f", 0.1775, 0.4593, 0.5217]], "relaxed_in": "B3LYP", "starting_structure": "a measured one from the Crystallography Open Database", "before_relaxation": {"space_group": "C2/c", "cell": {"a": 12.141, "b": 6.731, "c": 14.552, "beta": 90.17}, "sites": [["Na", "8f", 0.1274, 0.1345, 0.463], ["Zn", "4e", 0, 0.2201, 0.25], ["Zn", "8f", 0.005, 0.3173, 0.8678], ["Se", "8f", 0.1392, 0.3296, 0.0681], ["Se", "8f", 0.1821, 0.1061, 0.7315], ["O", "8f", 0.0286, 0.393, 0.1397], ["O", "8f", 0.0703, 0.2133, 0.9828], ["O", "8f", 0.1, 0.0855, 0.6373], ["O", "8f", 0.1248, 0.3113, 0.7776], ["O", "8f", 0.1312, 0.0825, 0.2971], ["O", "8f", 0.1694, 0.4487, 0.5275]]}}, "measured": ["Measured at 293 K: a = 12.141 Å, b = 6.731 Å, c = 14.552 Å and β = 90.17° (Lü et al., Journal of Solid State Chemistry, 2016; COD 1560651). The relaxed volume is 8.6% larger. In the measured cell, the relaxed fractional coordinates put every atom within 0.25 Å of its measured place."], "notes_on_the_results": {"notes": ["Relaxed Na₂Zn₃(SeO₃)₄: space group C2/c, 42 atoms in the primitive cell, 15.37 Å³ per atom, 3.86 g/cm³", "Neighbours: Na has 6 O at 2.42 to 2.65 Å [NaO₆ octahedron, angles 69 to 114°]. Zn1 and Zn2 have 4 O at 1.94 to 2.03 Å [ZnO₄ tetrahedron, angles 95 to 119°]. Se1 and Se2 have 3 O at 1.66 to 1.77 Å [SeO₃ trigonal pyramid]. O1 has 1 Se at 1.77 Å and 2 Zn at 2.00 and 2.03 Å. O2 has 1 Se at 1.71 Å, 1 Zn at 1.98 Å (Se–O–Zn 131°) and 2 Na at 2.55 and 2.57 Å. O3 and O5 have 1 Se at 1.71 to 1.72 Å, 1 Zn at 1.97 to 1.99 Å (Se–O–Zn 120 to 122°) and 1 Na at 2.60 to 2.65 Å. O4 has 1 Se at 1.70 Å and 1 Zn at 1.94 Å (Se–O–Zn 127°). O6 has 1 Se at 1.66 Å and 2 Na at 2.42 and 2.54 Å. The shortest Na–Zn distance is 3.21 Å, Zn–Zn 3.53 Å and Na–Na 3.56 Å.", "Formation energy: −1.278 eV per atom, from bcc Na (space group Im-3m), hcp Zn (space group P6_3/mmc), trigonal Se (space group P3_121) and O₂ molecules.", "Magnetism: no moments.", "r²SCAN had relaxed the crystal to 14.20 Å³ per atom.", "Band gap (B3LYP): 5.52 eV, indirect, from the zone-boundary point k = (1, 0, 0) to a point near k = (0.87, 0, −0.3). At their nearest, the two edges' k-points lie 0.14 Å⁻¹ apart. The least direct gap is 5.54 eV, at the zone-boundary point k = (1, 0, 0). On this structure r²SCAN's gap is 4.14 eV, and its least direct gap is 4.15 eV. Here k is in the reciprocal axes of the conventional cell."]}, "run_times": {"this_calculation": ["The learned potential PET-MAD, first guess at the structure, which DFT may not use (42 atoms): 13 s on 4 vCPUs (Intel Xeon).", "r²SCAN single point, 3 runs (42 atoms): from 26 s (16 k-points, spin-polarised) to 43 s (81 k-points) on 16 vCPUs (Intel Xeon), summing to 1.8 min.", "r²SCAN single point (42 atoms, 9 k-points): 11 s on 4 vCPUs (AMD EPYC).", "r²SCAN relaxation (42 atoms, 16 k-points, 6 steps): 34 s on 16 vCPUs (Intel Xeon).", "B3LYP relaxation (42 atoms, 9 k-points, 8 steps): 2.1 min on 16 vCPUs (AMD EPYC).", "r²SCAN single point with band energies, 4 runs (42 atoms, 16 k-points): from 13 s (bands at 5 k-points) to 33 s (bands at 43 k-points) on 16 vCPUs, summing to 84 s.", "B3LYP single point with band energies (42 atoms, 9 k-points, bands at 3 k-points): 1.9 min on 16 vCPUs (Intel Xeon).", "Together these used 2.1 vCPU-hours."]}}